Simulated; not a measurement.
{"formula": "V2MnCo", "space_group": "P4/mmm", "property": "magnetic moments under pressure", "method": {"name": "r²SCAN, from cells of slightly less and more volume with the shape and atoms relaxed, at 0 K", "program": "dft", "known_error": "In our tests of r²SCAN on three strongly magnetic metals, the net moment's fall with pressure was within 12% of the measured one in two of them, but three times too small in YFe₂, and in 29 crystals whose d ln m/d ln V was 1 or more, another meta-GGA found no magnetic order in half, and typically differed by a factor of two in the rest."}, "notes": ["The remaining notes are on the crystal's structure and ground state.", "r²SCAN puts the magnetic metals Cr, Fe and Co too low in energy beside many of their compounds, so one that has been made can seem unstable, most of all where that element is among its competing phases.", "r²SCAN can give a metal moments that are too large, or that the real one lacks, and can choose the wrong order."], "values": {"log_moment_slope_with_log_volume": 5.45, "hydrostatic_bulk_modulus_GPa": 186}, "structure": {"cell": {"a": 2.889, "c": 5.707}, "sites": [["V", "2g", 0, 0, 0.2471], ["Mn", "1c", 0.5, 0.5, 0], ["Co", "1d", 0.5, 0.5, 0.5]], "relaxed_in": "r²SCAN", "starting_structure": "a calculated one from the Alexandria database"}, "ground_state": {"method": "r²SCAN", "program": "dft", "energy_above_hull_meV_per_atom": 60, "magnetic_order": "ferrimagnetic"}, "notes_on_the_results": {"notes": ["With 2% less and more volume (steps of 0.02 in ln V), and the shape and atoms relaxed, in the same magnetic order, the pressure changes by +4.12 and −3.32 GPa, which is a bulk modulus of 186 GPa. Each 1% of volume changes a by 0.34% and c by 0.33%.", "The integral of the spin density's size, which is 1.04 μB per atom, changes by −9.25% when squeezed and by +12.54% when stretched, so d ln m/d ln V is 5.45. The net moment changes by −0.029 and +0.037 μB per formula unit."]}, "run_times": {"this_property": ["r²SCAN relaxation in a fixed cell, 5 runs (4 atoms, 4,096 k-points, spin-polarised): from 16 s (1 step) to 26 s (3 steps) on 16 vCPUs (Intel Xeon), summing to 1.7 min."]}}